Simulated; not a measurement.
{"formula": "C5H14AsNO4", "space_group": "P2_1", "property": "electric field gradients and quadrupole couplings", "method": {"name": "r²SCAN+rVV10", "program": "dft", "known_error": "In our tests on 74 crystals, 83 quadrupole couplings of various elements lay typically 10% from the measured ones, and within 25% four times in five, though small ones can be far off."}, "notes": ["The gradients are for atoms at rest. Vzz is the tensor's principal value of largest size. A coupling is the size of eQVzz/h, for the isotope's tabulated quadrupole moment Q (Stone, IAEA, INDC(NDS)-0833, 2021). A site's number counts its element's sites in the structure's order.", "Our tests had no ²H, and no ¹⁴N in a molecule. Where water or a CH₃, NH₃ or NH₄ group turns, a measured coupling is an average, and can be far smaller.", "The remaining notes are on the crystal's structure and ground state.", "In a crystal of molecules, the gap in r²SCAN+rVV10 was typically 35 to 45% narrower than by G₀W₀ in our tests."], "caution": "Some of these results are doubtful; see the notes after them.", "structure": {"cell": {"a": 8.544, "b": 6.084, "c": 8.777, "beta": 114.24}, "sites": [["C", "2a", 0.1389, 0, 0.471], ["C", "2a", 0.1586, 0.2001, 0.3768], ["C", "2a", 0.2769, 0.7684, 0.3223], ["C", "2a", 0.2759, 0.8272, 0.491], ["C", "2a", 0.2935, 0.9727, 0.2306], ["H", "2a", 0.0108, 0.9296, 0.4025], ["H", "2a", 0.0358, 0.0484, 0.1448], ["H", "2a", 0.0556, 0.3185, 0.3527], ["H", "2a", 0.157, 0.2593, 0.1363], ["H", "2a", 0.1469, 0.0533, 0.5928], ["H", "2a", 0.1574, 0.684, 0.244], ["H", "2a", 0.2819, 0.2815, 0.4453], ["H", "2a", 0.2546, 0.6809, 0.5521], ["H", "2a", 0.2827, 0.9359, 0.1052], ["H", "2a", 0.3546, 0.8436, 0.8688], ["H", "2a", 0.3823, 0.6569, 0.3364], ["H", "2a", 0.4089, 0.2202, 0.8228], ["H", "2a", 0.4017, 0.8924, 0.5747], ["H", "2a", 0.4153, 0.0574, 0.2986], ["As", "2a", 0.3087, 0.4933, 0.9366], ["O", "2a", 0.14, 0.3951, 0.9613], ["O", "2a", 0.2502, 0.7537, 0.8561], ["O", "2a", 0.3417, 0.3596, 0.7781], ["O", "2a", 0.4913, 0.4965, 0.1097], ["N", "2a", 0.1528, 0.1292, 0.2123]], "relaxed_in": "r²SCAN+rVV10", "starting_structure": "a measured one from the Crystallography Open Database"}, "values": {"sites": {"C1": {"Vzz_1e21_V_per_m2": 0.74, "asymmetry": 0.99}, "C2": {"Vzz_1e21_V_per_m2": 3.52, "asymmetry": 0.17}, "C3": {"Vzz_1e21_V_per_m2": 0.66, "asymmetry": 0.74}, "C4": {"Vzz_1e21_V_per_m2": -0.66, "asymmetry": 0.59}, "C5": {"Vzz_1e21_V_per_m2": 3.56, "asymmetry": 0.19}, "H1": {"Vzz_1e21_V_per_m2": 2.67, "asymmetry": 0.03, "isotope": "2H", "quadrupole_coupling_size_MHz": 0.185, "highest_NQR_line_MHz": 0.14}, "H2": {"Vzz_1e21_V_per_m2": 2.08, "asymmetry": 0.06, "isotope": "2H", "quadrupole_coupling_size_MHz": 0.144, "highest_NQR_line_MHz": 0.11}, "H3": {"Vzz_1e21_V_per_m2": 2.72, "asymmetry": 0.06, "isotope": "2H", "quadrupole_coupling_size_MHz": 0.188, "highest_NQR_line_MHz": 0.144}, "H4": {"Vzz_1e21_V_per_m2": 2.28, "asymmetry": 0.04, "isotope": "2H", "quadrupole_coupling_size_MHz": 0.158, "highest_NQR_line_MHz": 0.12}, "H5": {"Vzz_1e21_V_per_m2": 2.75, "asymmetry": 0.01, "isotope": "2H", "quadrupole_coupling_size_MHz": 0.19, "highest_NQR_line_MHz": 0.143}, "H6": {"Vzz_1e21_V_per_m2": 2.67, "asymmetry": 0.03, "isotope": "2H", "quadrupole_coupling_size_MHz": 0.185, "highest_NQR_line_MHz": 0.14}, "H7": {"Vzz_1e21_V_per_m2": 2.69, "asymmetry": 0.05, "isotope": "2H", "quadrupole_coupling_size_MHz": 0.186, "highest_NQR_line_MHz": 0.142}, "H8": {"Vzz_1e21_V_per_m2": 2.73, "asymmetry": 0.02, "isotope": "2H", "quadrupole_coupling_size_MHz": 0.188, "highest_NQR_line_MHz": 0.142}, "H9": {"Vzz_1e21_V_per_m2": 2.65, "asymmetry": 0.07, "isotope": "2H", "quadrupole_coupling_size_MHz": 0.183, "highest_NQR_line_MHz": 0.14}, "H10": {"Vzz_1e21_V_per_m2": 2.36, "asymmetry": 0.16, "isotope": "2H", "quadrupole_coupling_size_MHz": 0.163, "highest_NQR_line_MHz": 0.129}, "H11": {"Vzz_1e21_V_per_m2": 2.75, "asymmetry": 0.02, "isotope": "2H", "quadrupole_coupling_size_MHz": 0.19, "highest_NQR_line_MHz": 0.143}, "H12": {"Vzz_1e21_V_per_m2": 2.49, "asymmetry": 0.14, "isotope": "2H", "quadrupole_coupling_size_MHz": 0.172, "highest_NQR_line_MHz": 0.135}, "H13": {"Vzz_1e21_V_per_m2": 2.7, "asymmetry": 0.02, "isotope": "2H", "quadrupole_coupling_size_MHz": 0.186, "highest_NQR_line_MHz": 0.141}, "H14": {"Vzz_1e21_V_per_m2": 2.68, "asymmetry": 0.06, "isotope": "2H", "quadrupole_coupling_size_MHz": 0.185, "highest_NQR_line_MHz": 0.142}, "As": {"Vzz_1e21_V_per_m2": -8.71, "asymmetry": 0.44, "Vzz_axis": "at 19° to its shortest bond (to O)", "isotope": "75As", "quadrupole_coupling_size_MHz": 65.5, "highest_NQR_line_MHz": 33.8}, "O1": {"Vzz_1e21_V_per_m2": 13.3, "asymmetry": 0.17, "isotope": "17O", "quadrupole_coupling_size_MHz": 8.22, "highest_NQR_line_MHz": 2.45}, "O2": {"Vzz_1e21_V_per_m2": 12.2, "asymmetry": 0.99, "isotope": "17O", "quadrupole_coupling_size_MHz": 7.53, "highest_NQR_line_MHz": 2.0}, "O3": {"Vzz_1e21_V_per_m2": -12.5, "asymmetry": 0.95, "isotope": "17O", "quadrupole_coupling_size_MHz": 7.74, "highest_NQR_line_MHz": 2.06}, "O4": {"Vzz_1e21_V_per_m2": 13.1, "asymmetry": 0.26, "isotope": "17O", "quadrupole_coupling_size_MHz": 8.08, "highest_NQR_line_MHz": 2.39}, "N": {"Vzz_1e21_V_per_m2": -2.79, "asymmetry": 0.9, "isotope": "14N", "quadrupole_coupling_size_MHz": 1.38, "highest_NQR_line_MHz": 1.35}}}, "ground_state": {"method": "r²SCAN+rVV10", "program": "dft", "energy_above_hull_meV_per_atom": 100, "magnetic_order": "none"}, "notes_on_the_results": {"notes": ["By Löwdin's projections, As's p orbital along the axis of Vzz holds 0.66 electrons, and the two across it 0.66 each on average. These counts move charge from anions to cations, so they compare only between sites with like neighbours, and to about 0.03 electron. In our tests an imbalance of under 0.2 electron followed the gradient poorly.", "Where the asymmetry is near 1, Vzz's sign and axis say little.", "The remaining notes are on the crystal's structure and ground state.", "Its volume ends 8% smaller than in the measured structure from which it began. The calculation leaves out thermal and zero-point expansion."]}, "run_times": {"this_property": ["r²SCAN+rVV10 single point with electric field gradients (50 atoms, 90 k-points): 24 s on 16 vCPUs (AMD EPYC).", "r²SCAN+rVV10 single point (50 atoms, 90 k-points): 30 s on 16 vCPUs (AMD EPYC).", "Together these used 14 vCPU-minutes."]}}